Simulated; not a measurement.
{"formula": "Rb6Si2O7", "space_group": "P2_1/c", "property": "Bader charges", "method": {"name": "r²SCAN, with Bader's analysis of the density", "program": "our DFT code", "known_error": "In our tests on over 100 crystals, our DFT code's and VASP's mean charges of an element differed by 0.01 e in the median, and by about 0.3 e at most, in perchlorates, where our DFT code's match a calculation with all the electrons."}, "notes": ["Sites are numbered by element in the order of the structure's list, and are given only where an element's atoms differ by 0.05 e or more.", "A Bader charge is not an oxidation state: in a salt it's usually smaller, and in an alloy it also counts how the atoms share the space.", "Our own script averages the atoms' charges, and gives any maximum of the density on a bond between two like atoms of a non-metal or metalloid to those atoms.", "The remaining notes are on the crystal's structure and ground state.", "The gap in r²SCAN is typically 20 to 30% too narrow, by our tests."], "structure": {"cell": {"a": 6.755, "b": 9.21, "c": 11.32, "beta": 125.57}, "sites": [["Rb", "4e", 0.1089, 0.2226, 0.2239], ["Rb", "4e", 0.293, 0.5257, 0.0458], ["Rb", "4e", 0.4801, 0.1477, 0.0915], ["Si", "4e", 0.1666, 0.6316, 0.6234], ["O", "2a", 0, 0, 0], ["O", "4e", 0.0039, 0.2234, 0.4346], ["O", "4e", 0.2296, 0.5779, 0.7789], ["O", "4e", 0.4116, 0.6555, 0.6288]], "relaxed_in": "r²SCAN", "starting_structure": "a measured one from the Crystallography Open Database"}, "values": {"mean_charges_e": {"Rb": 0.84, "Si": 3.28, "O": -1.66}, "charges_of_unlike_sites_e": {"O1": -1.72, "O2": -1.65, "O3": -1.65, "O4": -1.65}, "mean_basin_volumes_Å3": {"Rb": 25.4, "Si": 2.9, "O": 18.1}}, "ground_state": {"method": "r²SCAN", "program": "our DFT code", "energy_above_hull_meV_per_atom": 0, "magnetic_order": "none"}, "run_times": {"this_property": ["Our DFT code, r²SCAN single point with Bader charges (30 atoms, 72 k-points): 28 s on 16 vCPUs (AMD EPYC)."]}}